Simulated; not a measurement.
{"formula": "LaNb(PO4)2(SO4)", "space_group": "Cc", "property": "effective masses", "method": {"name": "r²SCAN without spin–orbit coupling or phonons, as the bare bands' conductivity masses, averaged over each edge's carriers at 300 K", "program": "The DFT code and BoltzTraP2 26.3.1"}, "notes": ["A carrier's mass is the harmonic mean over directions.", "The distance to the next band is the least at one k-point, among the states within 0.1 eV of the edge.", "Values are capped at 50 mₑ. A heavier mass is only rough, and the interpolation's noise can make it far too light.", "Coordinates of k are in the reciprocal axes of the conventional cell.", "The remaining notes are on the crystal's structure and ground state.", "The gap in r²SCAN is typically 20 to 30% too narrow, by our tests."], "caution": "Some of these results are doubtful; see the notes after them.", "structure": {"cell": {"a": 15.672, "b": 9.022, "c": 9.307, "beta": 124.98}, "sites": [["La", "4a", -0.006, 0.2481, -0.0089], ["Nb", "4a", 0.2193, 0.2609, 0.6654], ["P", "4a", 0.1425, 0.4775, 0.8586], ["P", "4a", 0.4691, 0.345, 0.855], ["S", "4a", 0.2398, 0.0687, 0.3648], ["O", "4a", 0.0633, 0.4369, 0.2004], ["O", "4a", 0.0672, 0.2406, 0.5092], ["O", "4a", 0.1005, 0.3615, 0.9171], ["O", "4a", 0.1699, 0.1606, 0.2137], ["O", "4a", 0.216, 0.4124, 0.5152], ["O", "4a", 0.2172, 0.3983, 0.8187], ["O", "4a", 0.217, 0.092, 0.8142], ["O", "4a", 0.2229, 0.0914, 0.506], ["O", "4a", 0.3478, 0.097, 0.431], ["O", "4a", 0.3704, 0.2532, 0.8091], ["O", "4a", 0.4635, 0.5039, 0.4166], ["O", "4a", 0.4717, 0.3477, 0.6971]], "relaxed_in": "r²SCAN", "starting_structure": "a calculated one from the Materials Project"}, "values": {"electron_mass_mₑ": 6.6, "electron_masses_by_direction_mₑ": {"along c": 3.1, "along b": 7.8, "normal to the bc plane": "over 50"}, "electron_density_of_states_mass_mₑ": 7.1, "effective_density_of_conduction_states_at_300_K_per_cm3": 4.7e+20, "conduction_bottom_at": "zone-boundary point k = (1, 0, 0)", "distance_to_the_next_conduction_band_eV": 0.06, "hole_mass_mₑ": 5.0, "hole_masses_by_direction_mₑ": {"at 2° from c": 1.9, "at 2° from the normal to the bc plane": 20, "along b": 33}, "hole_density_of_states_mass_mₑ": 6.2, "effective_density_of_valence_states_at_300_K_per_cm3": 3.9e+20, "valence_top_at": "zone-boundary point k = (1, 0, 0)", "distance_to_the_next_valence_band_eV": 0.17}, "ground_state": {"method": "r²SCAN", "program": "dft", "energy_above_hull_meV_per_atom": 62, "magnetic_order": "none"}, "notes_on_the_results": {"notes": ["Electrons, whose edge lies at the zone-boundary point k = (1, 0, 0): 3.09 mₑ along c, 7.82 along b and 240 normal to the bc plane, with a harmonic mean of 6.59. Their density-of-states mass, with all bands and valleys, is 7.06 mₑ. At the edge's own wavevector, the next band lies 0.26 eV higher. Among the states within 0.1 eV of the edge, that vertical distance falls to about 0.06 eV.", "The remaining notes are on the crystal's structure and ground state.", "The crystal's relaxation moved far from the starting structure."], "on_the_method": {"known_error": "We have no test on bands as narrow as its electrons' and holes', whose masses depend strongly on the functional, and whose real carriers often hop as small polarons."}}, "run_times": {"this_property": ["r²SCAN single point with band energies, 5 runs (34 atoms, 16 k-points): from 25 s (bands at 37 k-points) to 2.6 min (bands at 320 k-points) on 16 vCPUs (AMD EPYC), summing to 9.3 min.", "BoltzTraP2, band interpolation and Boltzmann transport (34 atoms, 11 bands, 491 irreducible k-points): 7 s on 4 vCPUs (AMD EPYC).", "Together these used 2.5 vCPU-hours."]}}